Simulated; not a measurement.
{"formula": "K4ZnSi2O7", "space_group": "P-1", "property": "effective masses", "method": {"name": "r²SCAN without spin–orbit coupling or phonons, as the bare bands' conductivity masses, averaged over each edge's carriers at 300 K", "program": "The DFT code and BoltzTraP2 26.3.1", "known_error": "We have no test on bands as narrow as its holes', whose masses depend strongly on the functional, and whose real carriers often hop as small polarons, while in our tests the electrons' masses of 12 semiconductors were 8% off HSE06's."}, "notes": ["A carrier's mass is the harmonic mean over directions.", "The distance to the next band is the least at one k-point, among the states within 0.1 eV of the edge.", "Values are capped at 50 mₑ. A heavier mass is only rough, and the interpolation's noise can make it far too light.", "Coordinates of k are in the reciprocal axes of the conventional cell.", "The remaining notes are on the crystal's structure and ground state.", "The gap in r²SCAN is typically 20 to 30% too narrow, by our tests."], "values": {"electron_mass_mₑ": 0.55, "electron_masses_by_direction_mₑ": {"at 10° from the normal to the ac plane": 0.51, "at 12° from [101]": 0.55, "along [10−1]": 0.6}, "electron_density_of_states_mass_mₑ": 0.55, "effective_density_of_conduction_states_at_300_K_per_cm3": 1e+19, "conduction_bottom_at": "Γ", "distance_to_the_next_conduction_band_eV": 2.03, "hole_mass_mₑ": 8.4, "hole_masses_by_direction_mₑ": {"at 8° from [011]": 3.5, "at 21° from [110]": 16, "at 8° from [1−11]": "over 50"}, "hole_density_of_states_mass_mₑ": 14, "effective_density_of_valence_states_at_300_K_per_cm3": 1.3e+21, "valence_top_at": "zone-boundary point k = (0, 0, 0.5)", "distance_to_the_next_valence_band_eV": 0.46}, "structure": {"cell": {"a": 6.144, "b": 6.614, "c": 6.818, "alpha": 112.2, "beta": 100.99, "gamma": 105.27}, "sites": [["K", "2i", 0.19, 0.4375, 0.783], ["K", "2i", 0.414, 0.9512, 0.7122], ["Zn", "1a", 0, 0, 0], ["Si", "2i", 0.2803, 0.4283, 0.2743], ["O", "1h", 0.5, 0.5, 0.5], ["O", "2i", 0.0295, 0.2662, 0.2811], ["O", "2i", 0.2775, 0.6625, 0.2588], ["O", "2i", 0.3228, 0.2373, 0.0599]], "relaxed_in": "r²SCAN", "starting_structure": "a calculated one from the Open Quantum Materials Database"}, "ground_state": {"method": "r²SCAN", "program": "dft", "energy_above_hull_meV_per_atom": 74, "magnetic_order": "none"}, "notes_on_the_results": {"notes": ["Holes, whose edge lies at the zone-boundary point k = (0, 0, 0.5): 3.54 mₑ at 8° from [011], 15.5 at 21° from [110] and 92 at 8° from [1−11], with a harmonic mean of 8.39. Their density-of-states mass, with all bands and valleys, is 14.0 mₑ. At the edge's own wavevector, the next band lies 0.66 eV lower. Among the states within 0.1 eV of the edge, that vertical distance falls to about 0.46 eV."]}, "run_times": {"this_property": ["r²SCAN single point with band energies, 5 runs (14 atoms, 48 k-points): from 9 s (bands at 128 k-points) to 16 s (bands at 303 k-points) on 16 vCPUs (Intel Xeon), summing to 63 s.", "r²SCAN single point with band energies (14 atoms, 48 k-points, bands at 1 k-point): 19 s on 4 vCPUs (Intel Xeon).", "BoltzTraP2, band interpolation and Boltzmann transport (14 atoms, 2 bands, 653 irreducible k-points): 11 s on 4 vCPUs (AMD EPYC).", "Together these used 19 vCPU-minutes."]}}